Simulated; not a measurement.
{"formula": "Tb4Bi3", "space_group": "I-43d", "property": "surface energy and work function", "of": {"face": "(1 0 0)", "terminations": ["Bi, with 2 Tb at 0.49 Å beneath it as cut", "2 Tb, with 2 Bi at 0.68 Å beneath it as cut"]}, "method": {"name": "r²SCAN+rVV10 on a slab", "program": "our DFT code", "known_error": "In our r²SCAN tests on four faces of Fe and Ni, work functions were 0.25 to 1.0 eV too low, and Fe's mean surface energy matched measurement; other magnets' are untested."}, "notes": ["The slab was started in the crystal's magnetic order, and no other was tried at the face.", "The surface stress is rough: in our test on one face of a metal, it went from 0.8 to 1.9 N/m with the mesh and the thickness.", "The moments are sizes, for each element's outermost atoms, however deep those lie. Each is within a sphere whose radius is about 0.4 of its atom's shortest bond, so a change in that bond at the face changes the value by that alone.", "The cut breaks 18.3 Tb–Bi (3.14 to 3.34 Å) and 4.6 Tb–Tb (3.58 Å) bonds per nm², for the two new faces together.", "The slab's two sides differ, so its energy and stress are their means, and any pair of numbers is in the order of the terminations.", "The slab is bare and stoichiometric. A learned potential (PET-OMat) chose its cut and starting positions, from which r²SCAN+rVV10 relaxed it, with its middle held. A reconstruction may have been missed, and no other thickness was tried.", "The values leave out spin–orbit coupling.", "The remaining notes are on the crystal's structure and ground state.", "Tb is calculated as trivalent, with its 4f electrons held in the core, so their moment and levels are left out. Its PAW file is pslibrary's, regenerated with an added f projector that was set by agreement with VASP.", "The ground state's values with spin–orbit coupling are our DFT code's without it, plus the changes that VASP finds in r²SCAN, since our DFT code can't add it with our PAW files that hold 4f electrons in the core."], "caution": "The crystal's structure or ground state is in some doubt; see the notes after the results.", "structure": {"cell": {"a": 9.352}, "sites": [["Tb", "16c", 0.0731, 0.0731, 0.0731], ["Bi", "12a", 0.375, 0, 0.25]], "relaxed_in": "r²SCAN+rVV10", "starting_structure": "a calculated one from the Materials Project", "slab": {"atoms": 42, "thickness_A": 14.0, "surface_cell": {"a": 9.35, "b": 9.35, "gamma": 90.0}}}, "values": {"mean_surface_energy_J_per_m2": 1.02, "work_function_eV": [3.73, 3.16], "mean_tensile_surface_stress_averaged_over_directions_N_per_m": 0.6, "outer_atoms_move_out_from_slab_middle_A": [{"Bi": -0.03}, {"Tb": -0.26}], "moment_within_spheres_of_topmost_atoms_μB": [{"Tb": 0.22}, {"Tb": 0.35}], "their_moment_within_spheres_in_the_crystal_μB": [{"Tb": 0.31}, {"Tb": 0.31}]}, "ground_state": {"method": "r²SCAN+rVV10", "program": "our DFT code", "energy_above_hull_meV_per_atom": 43, "magnetic_order_without_4f_moments": "ferromagnetic"}, "notes_on_the_results": {"notes": ["Another cut of this face gives 1.02 J/m², as the mean of its two sides.", "Another cut of this face gives 1.05 J/m².", "The remaining notes are on the crystal's structure and ground state.", "DFT often gives a metal weak moments, outside its 4f shells, that the real one lacks, so this one's may not be real. In the real crystal, ordered 4f spins can induce such weak moments, and set their order."]}, "run_times": {"this_property": ["The learned potential PET-OMat, first guess at the structure, which DFT may not use (14 atoms): 11 s on 4 vCPUs (AMD EPYC).", "The learned potential PET-OMat, screening and relaxations of candidate slabs, 5 runs: from 50 s (at most 96 atoms, 1 face) to 2.2 min (at most 96 atoms, 7 faces) on 16 vCPUs (AMD EPYC), summing to 6.6 min.", "Our DFT code, r²SCAN+rVV10 relaxation in a fixed cell, 6 runs (spin-polarised, cell with vacuum, 5 steps): from 3.2 min (42 atoms, 16 k-points) to 12 min (56 atoms, 15 k-points) on 16 vCPUs (AMD EPYC), summing to 38 min.", "Our DFT code, r²SCAN+rVV10 relaxation in a fixed cell, 2 runs (84 atoms, spin-polarised, cell with vacuum): 22 min (9 k-points, 5 steps) and 26 min (8 k-points, 8 steps) on 32 vCPUs.", "Our DFT code, r²SCAN+rVV10 single point, 11 runs (spin-polarised): from 3.1 min (14 atoms, 490 k-points) to 27 min (56 atoms, 28 k-points, cell with vacuum) on 16 vCPUs (AMD EPYC), summing to 1.8 h.", "Our DFT code, r²SCAN+rVV10 single point, 3 runs (spin-polarised): from 6.3 min (28 atoms, 340 k-points) to 42 min (84 atoms, 20 k-points, cell with vacuum) on 32 vCPUs, summing to 66 min.", "Together these used 102 vCPU-hours.", "These runs were for 8 cuts of its faces together."]}}